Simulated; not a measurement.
{"material": "Fm-3m Au(111) on P6₃/mmc Ti₂AlC(0001)", "family": "joints between two conductors", "design": {"substrate": "Ti2AlC", "film": "Au", "fit": 1}, "method": "One abrupt interface between two stoichiometric slabs in vacuum, at 0 K, with the film strained to the substrate. Indices are on the axes of each space group's standard setting. Each crystal was relaxed beforehand in r²SCAN+rVV10 in VASP. The learned potential PET-MAD ranked its faces and endings, and with D3 chose the arrangement, and but for magnetic metals and some other magnets set the film's thinning and inner displacements and each slab's far face, which DFT holds as they are. r²SCAN+rVV10 in our DFT code (PAW, 480 eV, dipole correction) relaxed up to 6 Å on each side of the interface, and the same atoms of each slab alone, for up to three pairs of endings. The values are those of the pair with the highest work of separation less the cost of its two cuts, which is the potential's less what the bare slabs gain in DFT.", "check_against_measurements": {"summary": "The works were compared with published values for 30 pairs. The 6 pairs of solid elements, whose values rest on estimated surface energies, were 0.27 J/m² off (root mean square), but the 24 of a metal on a carbide, nitride or boride, mostly measured as liquid drops and then raised by 28% (the median by which the solid metals' calculated surface energies exceed their liquids' measured surface tensions), were 1.3 J/m² too high on average, and their differences hardly beat predicting none (1.15 against 1.26 J/m²). The work functions of 41 faces, nearly all of elements, were 0.31 eV off, and 0.11 eV too low on average. Works between other compounds, and the distance, are unchecked. About a fifth of the library was added after this comparison: most of its magnets, ordered alloys and semimetals, every crystal of over 24 atoms, and those with Pr, Nd or a noble gas.", "properties": {"work of separation": {"bar": "missed, with an error in a change of 1.18 J/m², against a bar of 0.45 and 1.44 for predicting no change", "least_change_taken_as_resolved": "1.45 J/m²"}, "contact potential": {"bar": "missed, with an error in a change of 0.41 eV, against a bar of 0.30 and 0.82 for predicting no change", "least_change_taken_as_resolved": "0.45 eV"}}}, "warnings": ["Nothing tests how far the two crystals would react in time, or whether this interface could be grown. Other faces, endings or oxygen contents can give very different values."], "substrate": {"formula": "Ti2AlC", "space_group": "P6_3/mmc", "lattice_lengths_A": [3.052, 3.052, 13.682], "face": "(0001)", "cells_in_the_ending": 1, "outer_planes_before_relaxing": "Ti, C at 1.1 Å, Ti at 2.3 Å", "on_the_relaxed_bare_face": "each element's outermost atom lies at a depth of 0.0 Å for Ti, 1.1 Å for C and 4.6 Å for Al", "bare_work_function_eV": 4.82}, "film": {"formula": "Au", "space_group": "Fm-3m", "lattice_lengths_A": [4.112, 4.112, 4.112], "face": "(111)", "cells_in_the_ending": 1, "outer_planes_before_relaxing": "Au, Au at 2.4 Å", "note": "The lattice lengths are the unstrained crystal's, and the bare levels the strained film's.", "bare_work_function_eV": 5.24}, "fit": "13 cells of Au(111) on 12 of Ti₂AlC(0001), with [3-41] along [1-100], in 96.8 Å² and 161 atoms; the film is strained by +0.9% and +0.9% in the plane and −1.2% along its normal", "values": {"work_of_separation_J_per_m2": 4.3, "shortest_distance_across_A": 2.65, "contact_potential_eV": 0.42}, "standard_errors": {}, "definitions": {"work_of_separation_J_per_m2": "The energy to part the interface into two relaxed slabs, with the film still strained.", "shortest_distance_across_A": "The shortest distance between an atom of the substrate and one of the film.", "contact_potential_eV": "The film's work function less the substrate's, on the bare faces that join."}, "search": ["the learned potential PET-MAD, with D3's dispersion, relaxed 32 placings of 2 pairs of endings, and has a work of separation of 4.39 J/m² for this one", "Ti₂AlC ends, before relaxing and in one cell of its face, in Ti, C at 1.1 Å, Ti at 2.3 Å"], "other_endings": ["in the same DFT with Ti₂AlC ending in Al, Ti at 2.3 Å, which ranks 1.31 J/m² behind: contact potential +0.97 eV and work of separation 3.03 J/m², with a bare work function of 4.27 eV for Ti₂AlC and Au–Al nearest across (its joined cell's furthest atom, of Au, moved 0.84 Å)"], "bonding": "shortest distance across 2.65 Å (Au–Ti, the film's atom first); contacts within 1.17 times their covalent radii and 0.7 Å of both atoms' shortest: Au–Ti 35.1 per nm² at 2.65–3.21 Å", "structure": {"cell_A": [[0.0, 10.572, 0.0], [-9.156, -5.286, 0.0], [0.0, 0.0, 38.4]], "symbols": "Al Ti C Ti Al Ti C Ti Al Ti C Ti Al Ti C Ti Al Ti C Ti Al Ti C Ti Al Ti C Ti Al Ti C Ti Al Ti C Ti Al Ti C Ti Al Ti C Ti Al Ti C Ti Al Ti C Ti Al Ti C Ti Al Ti C Ti Al Ti C Ti Al Ti C Ti Al Ti C Ti Al Ti C Ti Al Ti C Ti Al Ti C Ti Al Ti C Ti Al Ti C Ti Al Ti C Ti Au Au Au Au Au Au Au Au Au Au Au Au Au Au Au Au Au Au Au Au Au Au Au Au Au Au Au Au Au Au Au Au Au Au Au Au Au Au Au Au Au Au Au Au Au Au Au Au Au Au Au Au Au Au Au Au Au Au Au Au Au Au Au Au Au", "substrate_atoms": 96, "positions_from_the_learned_potential_A": [[-7.62, -0.88, 7.62], [-6.1, -1.76, 9.85], [-7.63, -2.64, 11.01], [-7.63, -0.88, 12.16], [-6.1, -1.76, 14.41], [-7.62, -0.89, 16.65], [-7.61, -2.66, 17.8], [-6.09, -1.75, 18.93], [-4.57, -0.88, 7.62], [-3.05, 8.81, 9.85], [-4.58, 7.93, 11.01], [-4.58, -0.88, 12.16], [-3.05, -1.76, 14.41], [-4.57, -0.87, 16.65], [-4.59, 7.93, 17.78], [-3.1, -1.78, 18.95], [-6.1, 1.76, 7.62], [-4.58, 0.88, 9.85], [-6.1, -0.0, 11.01], [-6.1, 1.76, 12.16], [-4.58, 0.88, 14.41], [-6.1, 1.77, 16.64], [-6.1, 0.01, 17.79], [-4.61, 0.92, 18.95], [-7.62, 4.4, 7.62], [-6.1, 3.52, 9.85], [-7.63, 2.64, 11.01], [-7.63, 4.4, 12.16], [-6.1, 3.52, 14.41], [-7.65, 4.4, 16.65], [-7.64, 2.64, 17.79], [-6.12, 3.52, 18.93], [-3.05, 1.76, 7.62], [-1.52, 0.88, 9.85], [-3.05, -0.0, 11.01], [-3.05, 1.76, 12.16], [-1.53, 0.88, 14.41], [-3.04, 1.76, 16.68], [-3.06, 0.0, 17.85], [-1.53, 0.88, 18.97], [-4.57, 4.4, 7.62], [-3.05, 3.52, 9.85], [-4.58, 2.64, 11.01], [-4.58, 4.4, 12.16], [-3.05, 3.52, 14.41], [-4.58, 4.4, 16.64], [-4.58, 2.66, 17.8], [-3.04, 3.58, 18.95], [-6.1, 7.05, 7.62], [-4.58, 6.17, 9.85], [-6.1, 5.29, 11.01], [-6.1, 7.05, 12.16], [-4.58, 6.17, 14.41], [-6.1, 7.04, 16.64], [-6.1, 5.27, 17.78], [-4.57, 6.17, 18.91], [-9.15, -3.53, 7.62], [-7.63, 6.17, 9.85], [-9.15, 5.29, 11.01], [-9.15, -3.52, 12.16], [-7.63, -4.41, 14.41], [-9.15, -3.54, 16.68], [-0.0, 10.56, 17.85], [-7.59, 6.13, 18.95], [-1.52, 4.4, 7.62], [-9.15, -1.76, 9.85], [-1.52, 2.64, 11.01], [-1.52, 4.4, 12.16], [0.0, 3.52, 14.41], [-1.51, 4.38, 16.66], [-1.51, 2.64, 17.85], [-9.1, -1.76, 18.96], [-3.05, 7.05, 7.62], [-1.52, 6.17, 9.85], [-3.05, 5.29, 11.01], [-3.05, 7.05, 12.16], [-1.53, 6.17, 14.41], [-3.05, 7.05, 16.64], [-3.05, 5.29, 17.78], [-1.52, 6.15, 18.93], [-9.15, 1.76, 7.62], [-7.63, 0.88, 9.85], [-9.15, -0.0, 11.01], [-9.15, 1.76, 12.16], [-7.63, 0.88, 14.41], [-0.01, 7.04, 16.64], [-9.15, -0.02, 17.79], [-7.63, 0.88, 18.92], [-1.52, 9.69, 7.62], [-9.15, 3.52, 9.85], [-1.52, 7.93, 11.01], [-1.52, 9.69, 12.16], [0.0, 8.81, 14.41], [-1.53, -0.88, 16.68], [-1.54, 7.91, 17.8], [-0.02, 8.76, 18.95], [-3.89, -1.55, 30.78], [-4.36, 0.07, 28.39], [-2.72, -0.33, 26.05], [-3.86, -1.63, 23.66], [-4.34, -0.52, 21.16], [-1.07, 9.83, 30.78], [-1.54, 0.88, 28.39], [-9.06, -4.81, 26.05], [-0.96, 9.8, 23.76], [-1.53, 0.89, 21.61], [-1.78, 6.98, 30.78], [-2.24, 8.61, 28.39], [-0.6, 8.21, 26.05], [-1.74, 7.0, 23.66], [-1.74, 8.81, 21.22], [-7.41, 5.36, 30.78], [-7.88, -3.59, 28.39], [-6.24, 6.58, 26.05], [-7.36, 5.41, 23.66], [-8.27, -3.29, 21.24], [-8.12, 2.51, 30.78], [-8.58, 4.14, 28.39], [-6.94, 3.73, 26.05], [-8.04, 2.52, 23.61], [-8.05, 4.41, 21.16], [-8.82, -0.33, 30.78], [-0.13, 6.58, 28.39], [-7.65, 0.89, 26.05], [-8.86, -0.28, 23.61], [-0.02, 6.68, 21.17], [-4.6, 6.17, 30.78], [-5.06, -2.78, 28.39], [-3.42, 7.39, 26.05], [-4.59, 6.17, 23.65], [-5.47, -3.08, 21.19], [-5.3, 3.33, 30.78], [-5.77, 4.95, 28.39], [-4.13, 4.55, 26.05], [-5.29, 3.28, 23.65], [-5.26, 4.72, 21.19], [-6.0, 0.48, 30.78], [-6.47, 2.1, 28.39], [-4.83, 1.7, 26.05], [-6.02, 0.4, 23.61], [-6.41, 1.95, 21.17], [-6.71, -2.37, 30.78], [-7.18, -0.74, 28.39], [-5.53, -1.15, 26.05], [-6.73, -2.36, 23.66], [-7.32, -0.73, 21.17], [-2.48, 4.14, 30.78], [-2.95, 5.76, 28.39], [-1.31, 5.36, 26.05], [-2.55, 4.15, 23.66], [-2.96, 6.28, 21.19], [-3.19, 1.29, 30.78], [-3.65, 2.92, 28.39], [-2.01, 2.51, 26.05], [-3.27, 1.2, 23.76], [-3.71, 2.39, 21.23], [-0.37, 2.11, 30.78], [-0.84, 3.73, 28.39], [-8.35, -1.96, 26.05], [-0.39, 2.22, 23.76], [-1.33, 3.99, 21.17]], "relaxed_positions_A": [[-7.62, -0.88, 7.62], [-6.1, -1.76, 9.85], [-7.63, -2.64, 11.01], [-7.63, -0.88, 12.16], [-6.1, -1.76, 14.41], [-7.62, -0.89, 16.65], [-7.61, -2.65, 17.82], [-6.09, -1.74, 18.95], [-4.57, -0.88, 7.62], [-3.05, 8.81, 9.85], [-4.58, 7.93, 11.01], [-4.58, -0.88, 12.16], [-3.05, -1.76, 14.41], [-4.57, -0.87, 16.66], [-4.58, 7.93, 17.8], [-3.08, -1.79, 18.96], [-6.1, 1.76, 7.62], [-4.58, 0.88, 9.85], [-6.1, -0.0, 11.01], [-6.1, 1.76, 12.16], [-4.58, 0.88, 14.41], [-6.11, 1.77, 16.65], [-6.1, 0.01, 17.8], [-4.61, 0.9, 18.96], [-7.62, 4.4, 7.62], [-6.1, 3.52, 9.85], [-7.63, 2.64, 11.01], [-7.63, 4.4, 12.16], [-6.1, 3.52, 14.41], [-7.65, 4.41, 16.66], [-7.64, 2.64, 17.8], [-6.12, 3.52, 18.95], [-3.05, 1.76, 7.62], [-1.52, 0.88, 9.85], [-3.05, -0.0, 11.01], [-3.05, 1.76, 12.16], [-1.53, 0.88, 14.41], [-3.05, 1.76, 16.68], [-3.06, -0.0, 17.86], [-1.53, 0.87, 18.99], [-4.57, 4.4, 7.62], [-3.05, 3.52, 9.85], [-4.58, 2.64, 11.01], [-4.58, 4.4, 12.16], [-3.05, 3.52, 14.41], [-4.58, 4.4, 16.65], [-4.58, 2.66, 17.81], [-3.06, 3.55, 18.96], [-6.1, 7.05, 7.62], [-4.58, 6.17, 9.85], [-6.1, 5.29, 11.01], [-6.1, 7.05, 12.16], [-4.58, 6.17, 14.41], [-6.11, 7.05, 16.65], [-6.11, 5.28, 17.8], [-4.58, 6.16, 18.92], [-9.15, -3.53, 7.62], [-7.63, 6.17, 9.85], [-9.15, 5.29, 11.01], [-9.15, -3.52, 12.16], [-7.63, -4.41, 14.41], [-9.16, -3.53, 16.69], [-0.0, 10.56, 17.87], [-7.59, 6.15, 18.97], [-1.52, 4.4, 7.62], [-9.15, -1.76, 9.85], [-1.52, 2.64, 11.01], [-1.52, 4.4, 12.16], [0.0, 3.52, 14.41], [-1.52, 4.39, 16.66], [-1.52, 2.64, 17.87], [-9.12, -1.75, 18.97], [-3.05, 7.05, 7.62], [-1.52, 6.17, 9.85], [-3.05, 5.29, 11.01], [-3.05, 7.05, 12.16], [-1.53, 6.17, 14.41], [-3.05, 7.04, 16.65], [-3.05, 5.28, 17.8], [-1.52, 6.14, 18.94], [-9.15, 1.76, 7.62], [-7.63, 0.88, 9.85], [-9.15, -0.0, 11.01], [-9.15, 1.76, 12.16], [-7.63, 0.88, 14.41], [-0.01, 7.04, 16.65], [-9.15, -0.01, 17.81], [-7.63, 0.88, 18.94], [-1.52, 9.69, 7.62], [-9.15, 3.52, 9.85], [-1.52, 7.93, 11.01], [-1.52, 9.69, 12.16], [0.0, 8.81, 14.41], [-1.53, -0.88, 16.69], [-1.54, 7.91, 17.82], [-0.01, 8.76, 18.97], [-3.91, -1.54, 30.78], [-4.37, 0.08, 28.39], [-2.73, -0.32, 26.05], [-3.9, -1.61, 23.69], [-4.4, -0.65, 21.12], [-1.09, 9.84, 30.78], [-1.56, 0.9, 28.39], [-9.07, -4.79, 26.05], [-1.01, 9.82, 23.79], [-1.51, 0.93, 21.64], [-1.79, 7.0, 30.78], [-2.26, 8.62, 28.39], [-0.62, 8.22, 26.05], [-1.77, 7.02, 23.68], [-1.67, 8.91, 21.21], [-7.43, 5.37, 30.78], [-7.89, -3.58, 28.39], [-6.25, 6.59, 26.05], [-7.38, 5.43, 23.7], [-8.35, -3.19, 21.22], [-8.13, 2.53, 30.78], [-8.6, 4.15, 28.39], [-6.96, 3.75, 26.05], [-8.07, 2.57, 23.63], [-7.96, 4.51, 21.13], [-8.84, -0.32, 30.78], [-0.15, 6.59, 28.39], [-7.66, 0.9, 26.05], [-8.89, -0.25, 23.62], [-0.05, 6.7, 21.18], [-4.61, 6.18, 30.78], [-5.08, -2.76, 28.39], [-3.44, 7.41, 26.05], [-4.61, 6.18, 23.67], [-5.63, -3.19, 21.19], [-5.32, 3.34, 30.78], [-5.78, 4.96, 28.39], [-4.14, 4.56, 26.05], [-5.3, 3.3, 23.68], [-5.09, 4.64, 21.18], [-6.02, 0.49, 30.78], [-6.49, 2.12, 28.39], [-4.84, 1.71, 26.05], [-6.05, 0.44, 23.63], [-6.47, 2.02, 21.2], [-6.72, -2.35, 30.78], [-7.19, -0.73, 28.39], [-5.55, -1.13, 26.05], [-6.74, -2.33, 23.68], [-7.3, -0.67, 21.2], [-2.5, 4.15, 30.78], [-2.96, 5.78, 28.39], [-1.32, 5.37, 26.05], [-2.56, 4.17, 23.69], [-2.99, 6.5, 21.18], [-3.2, 1.31, 30.78], [-3.67, 2.93, 28.39], [-2.03, 2.53, 26.05], [-3.29, 1.23, 23.78], [-3.75, 2.24, 21.19], [-0.38, 2.12, 30.78], [-0.85, 3.74, 28.39], [-8.37, -1.95, 26.05], [-0.39, 2.26, 23.79], [-1.45, 4.1, 21.13]], "largest_force_eV_per_A": 0.028}, "run_times": ["structure search with the learned potential PET-MAD and D3 (161 atoms): 169 s on 16 vCPUs (AMD EPYC).", "r²SCAN+rVV10 relaxation of a slab in our DFT code, 5 runs (65 to 161 atoms): 86 to 606 s each on 16 vCPUs (AMD EPYC, Intel Xeon).", "r²SCAN+rVV10 single point of a slab in our DFT code, 5 runs (65 to 161 atoms): 92 to 635 s each on 16 vCPUs (AMD EPYC, Intel Xeon)."]}